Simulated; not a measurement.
{"material": "A free film of monoclinic (P2₁/c) HfO2 with (100) faces, 6 layers of cations thick, at its crystal's own lattice, with 2 × (O replaced by 2 F) on each face of the cell", "series": ["A free film of monoclinic (P2₁/c) HfO2 with (100) faces, 6 layers of cations thick, at its crystal's own lattice, with both faces ended alike. What changes is the ending.", "A free film of HfO2 with faces that come from the fluorite cube's {100}, 6 layers of cations thick, at its crystal's own lattice, with 2 × (O replaced by 2 F) on each face of the cell. What changes is the phase and its face.", "A free film of monoclinic (P2₁/c) HfO2 with (100) faces, 6 layers of cations thick, at its crystal's own lattice, with n × (O replaced by 2 F) on each face of the cell. What changes is the number n.", "A free film of a compound in the phase monoclinic (P2₁/c) with (100) faces, 6 layers of cations thick, at its crystal's own lattice, with 2 × (O replaced by 2 F) on each face of the cell. What changes is the compound."], "method": "Plane-wave PAW DFT in VASP 6.6.1, with static nuclei and a 600 eV cutoff, on a neutral periodic film of Hf12O20F8 with 14 Å of vacuum and a dipole correction. It was cut from the crystal's r²SCAN+rVV10 structure (indexed on a cell of 5.087, 5.183 and 5.249 Å at 90.0°, 99.3° and 90.0°), with a face of 5.183 × 5.249 Å at 90.0°. Energies are on a 2×2 k-mesh that is shifted off Γ. Levels are on a 2×2 one with Γ, which can miss a band's edge, and so are HSE06's energies, as differences from r²SCAN+rVV10's. One-shot HSE06 is HSE06's energy and levels on r²SCAN+rVV10's orbitals, without self-consistency. There is no vibrational energy, substrate or electrode. The learned potential PET-MAD, with an electrostatic term of ours, relaxed 784 arrangements of a face on 2 cuts of the crystal, with the inside held, and then 47 whole films. With its steps, r²SCAN+rVV10 relaxed 2 structures, and this is the lowest that keeps the phase. The others ended +1.72 eV from it. No larger cell was searched, and no other phase unless the film fell into it. Every atom was free, with no symmetry. The other functionals' values are single points on that structure and on its crystal's. By our own marks, a film keeps its phase if at most a twentieth of its middle layers' bonds break, as few are new, and as vectors they lie within 0.42 Å of the crystal's on average. A bond that moves by over 1.2 Å counts as broken.", "known_errors": ["We have no measured energy for this sort of ending.", "The crystals' ionisation energies in HSE06, one-shot or self-consistent, against 9 from photoemission on oxides and GaN: 7% off on average (our mark is 10%), and 3 are too large in size; the changes between them are 71% off (mark 50%), and 24 of 27 go the right way. This missed our marks.", "A search with twice the effort, from another seed, found a lower form, by over 0.02 J/m², in 3 of 34 films with an ending or moved ions that keep their phase. The largest gain was 0.09 J/m², or 8% of their mean surface energy.", "The records give the forms so found, but a film with no such start may have missed as much.", "In PBEsol, Quantum ESPRESSO's energies for each area differ from VASP's by 1.1% on average, in 82 of our bare films.", "On average over the 348 of our bare HfO2 films that had both, one-shot HSE06 differs from self-consistent HSE06 by 0.3% in the energy for each area, +0.05 eV (+0.6%) in the ionisation energy and +0.13 eV (+2.5%) in the gap.", "Another code, our DFT code, with its own PAW files, puts the polar, antipolar and tetragonal crystals' r²SCAN+rVV10 energies over the monoclinic's within 2.1 meV per cation of VASP's, and within 3.5%."], "thickness_at_the_crystal's_density_nm": 1.51, "r²SCAN+rVV10_phase": "Of the 44 bonds that its middle has as cut, it has broken 0, and it has made 0 new. As vectors they lie 0.01 Å from the crystal's. The coordination there is 6.8. So it keeps its phase.", "energies": {"about": "The film's energy over that of its crystal and the gases, for the area of its two faces, so it's their mean. The cell takes up 8 HF and gives off 4 H2O, as free molecules at 0 K.", "surface_energy_J_per_m2": {"r²SCAN+rVV10": -1.324, "r²SCAN": -1.476, "PBEsol": -1.233, "LDA": -1.373, "one-shot HSE06": -1.343, "HSE06": -1.346}, "the_compound's_usual_phase": "monoclinic (P2₁/c)", "the_film's_energy_over_that_phase's_crystal_and_the_gases_meV_per_cation": {"r²SCAN+rVV10": -374.8, "r²SCAN": -417.6, "PBEsol": -349.0, "LDA": -388.5, "one-shot HSE06": -380.1, "HSE06": -380.9}, "coverage": "7.35 × (O replaced by 2 F) per nm²", "energy_of_the_change_from_the_bare_film_eV": {"for": "each (O replaced by 2 F)", "r²SCAN+rVV10": -2.994, "r²SCAN": -2.921, "PBEsol": -2.588, "LDA": -2.893, "one-shot HSE06": -2.69, "HSE06": -2.689, "methods_agree_on_the_sign": "yes"}}, "r²SCAN+rVV10_stress": {"about": "The film's stress beyond its crystal's, as the mean of its two faces. It's positive where a face would shrink, and x is along the cell's first axis.", "surface_stress_N_per_m": {"xx": 1.58, "yy": -0.06, "xy": 0.0}}, "levels_eV": {"the_top's_vacuum_over_the_bottom's": {"r²SCAN+rVV10": 0.0, "r²SCAN": 0.0, "PBEsol": 0.0, "LDA": 0.0, "HSE06": 0.0}, "about_the_edges": "Against the vacuum beside each face. The film's own edges are its last filled and first empty levels, wherever in the film they lie. The crystal's edges are those of the bulk, placed by the mean potential at the middle layers' cations, so they leave out surface states and confinement.", "the_film's_own_edges": {"r²SCAN+rVV10": {"top": {"ionisation_energy": 7.84, "electron_affinity": 3.16}, "bottom": {"ionisation_energy": 7.84, "electron_affinity": 3.16}, "gap": 4.67}, "one-shot HSE06": {"top": {"ionisation_energy": 8.58, "electron_affinity": 2.69}, "bottom": {"ionisation_energy": 8.58, "electron_affinity": 2.69}, "gap": 5.9}, "HSE06": {"top": {"ionisation_energy": 8.62, "electron_affinity": 2.83}, "bottom": {"ionisation_energy": 8.62, "electron_affinity": 2.83}, "gap": 5.8}}, "the_crystal's_edges": {"r²SCAN+rVV10": {"top": {"ionisation_energy": 7.87, "electron_affinity": 3.32}, "bottom": {"ionisation_energy": 7.87, "electron_affinity": 3.32}, "gap": 4.55}, "one-shot HSE06": {"top": {"ionisation_energy": 8.61, "electron_affinity": 2.85}, "bottom": {"ionisation_energy": 8.61, "electron_affinity": 2.85}, "gap": 5.76}, "HSE06": {"top": {"ionisation_energy": 8.65, "electron_affinity": 3.0}, "bottom": {"ionisation_energy": 8.65, "electron_affinity": 2.99}, "gap": 5.66}}, "change_in_the_crystal's_ionisation_energy_from_the_bare_film_as_the_faces'_mean": {"r²SCAN+rVV10": -0.07, "one-shot HSE06": -0.06, "HSE06": -0.03, "methods_agree_on_the_sign": "too close to tell"}}, "r²SCAN+rVV10_structure": {"about": "Coordinations are Hoppe's effective ones, with their weighted bond lengths. An anion's charge is Bader's, with its hydrogens'. A face's anions are those down to 1.2 Å under its outer layer of cations.", "space_group_within_0.05_A": "P2_1/c", "its_cut_leaves_two_like_faces": true, "the_crystal": {"coordination": 6.8, "bond_A": 2.125, "bader_charge_e": 2.65, "anions": ["4 O on 3 cations at 2.08 Å, -1.30 e", "4 O on 4 cations at 2.19 Å, -1.35 e"]}, "layers_of_cations_from_the_top": {"coordination": [6.9, 6.8, 6.8, 6.8, 6.8, 6.9], "bond_A": [2.089, 2.126, 2.125, 2.125, 2.126, 2.089], "bader_charge_e": [2.76, 2.65, 2.65, 2.65, 2.65, 2.76]}, "spacings_between_them_A": [2.785, 2.246, 2.783, 2.246, 2.785], "their_changes_from_the_crystal's_percent": [0.1, 0.3, 0.1, 0.3, 0.1], "each_face's_anions_and_any_foreign_ones_inside": {"top": ["4 F on 2 cations at 2.11 Å, -0.74 e", "2 O on 3 cations at 2.07 Å, -1.28 e"], "bottom": ["4 F on 2 cations at 2.11 Å, -0.74 e", "2 O on 3 cations at 2.07 Å, -1.28 e"]}, "cell_A": [[5.183, 0.0, 0.0], [0.0, 5.249, 0.0], [0.0, 0.0, 29.3]], "fractional_positions": {"F": "0.2146 0.3501 0.7615; 0.2851 0.8502 0.7615; 0.7600 0.7981 0.7412; 0.7396 0.2980 0.7412; 0.2603 0.8221 0.2588; 0.2393 0.3220 0.2588; 0.7143 0.2694 0.2385; 0.7852 0.7694 0.2385", "Hf": "0.4564 0.5641 0.7192; 0.0432 0.0641 0.7192; 0.5411 0.2377 0.6242; 0.9584 0.7377 0.6242; 0.4581 0.7242 0.5475; 0.0414 0.2242 0.5475; 0.5414 0.3954 0.4525; 0.9581 0.8954 0.4525; 0.0411 0.3819 0.3758; 0.4584 0.8819 0.3758; 0.5431 0.5555 0.2808; 0.9564 0.0555 0.2808", "O": "0.1719 0.7396 0.6831; 0.3276 0.2397 0.6831; 0.6622 0.5719 0.6595; 0.8376 0.0720 0.6595; 0.2413 0.4923 0.5947; 0.2584 0.9923 0.5947; 0.7420 0.9694 0.5769; 0.7576 0.4694 0.5769; 0.1588 0.8858 0.5126; 0.3407 0.3859 0.5126; 0.6589 0.7337 0.4874; 0.8408 0.2338 0.4874; 0.2420 0.6502 0.4231; 0.2576 0.1502 0.4231; 0.7412 0.1273 0.4053; 0.7583 0.6273 0.4053; 0.1622 0.0478 0.3405; 0.3372 0.5479 0.3405; 0.6722 0.8798 0.3169; 0.8274 0.3798 0.3169"}}, "notes_on_the_results": {"doubts": ["It lies on another cut of the crystal than the one that breaks the fewest bonds, on which it ended higher or left its phase. Like films may lie on either cut, and a difference between them can be mainly due to that.", "The bare film that its change counts from lies on another cut of the crystal, so that change includes rearranging the film from one cut to the other."]}, "run_times": ["a crystal's r²SCAN+rVV10 relaxation in VASP, with steps from PET-MAD (12 atoms): 473 s on 16 vCPUs (AMD EPYC).", "a search of the faces with the learned potential PET-MAD, 7 runs (36 to 40 atoms): 76 to 415 s each on 16 vCPUs (AMD EPYC, Intel Xeon).", "a film's r²SCAN+rVV10 relaxation in VASP, with steps from PET-MAD, 5 runs (36 to 40 atoms): 467 to 646 s each on 16 vCPUs (AMD EPYC, Intel Xeon).", "relaxations with the learned potential PET-MAD, 4 runs (36 to 40 atoms): 21 to 31 s each on 8 vCPUs (AMD EPYC, Intel Xeon).", "a film's single points in VASP, in r²SCAN+rVV10, r²SCAN, PBEsol and the LDA, with Bader's charges by critic2, 2 runs (36 to 40 atoms): 401 to 539 s each on 16 vCPUs (Intel Xeon).", "a film's one-shot HSE06 single point in VASP, after one in r²SCAN+rVV10, 2 runs (36 to 40 atoms): 400 to 401 s each on 16 vCPUs (AMD EPYC, Intel Xeon).", "a film's HSE06 single point in VASP, after one in r²SCAN+rVV10, 2 runs (36 to 40 atoms): 1,143 to 1,178 s each on 32 vCPUs (AMD EPYC, Intel Xeon).", "a crystal's single points in VASP, in r²SCAN+rVV10, r²SCAN, PBEsol and the LDA, with Bader's charges by critic2 (12 atoms): 158 s on 8 vCPUs (AMD EPYC).", "a crystal's one-shot HSE06 single point in VASP, after one in r²SCAN+rVV10, 2 runs (12 atoms): 101 to 135 s each on 8 vCPUs (AMD EPYC).", "a crystal's HSE06 single point in VASP, after one in r²SCAN+rVV10 (12 atoms): 631 s on 16 vCPUs (AMD EPYC).", "a crystal's single points in VASP, in r²SCAN+rVV10, r²SCAN, PBEsol and the LDA, with Bader's charges by critic2 (12 atoms): 176 s on 16 vCPUs (AMD EPYC).", "a crystal's HSE06 single point in VASP, after one in r²SCAN+rVV10 (12 atoms): 583 s on 32 vCPUs (AMD EPYC).", "a molecule's r²SCAN+rVV10 relaxation in VASP, and its single points in the other functionals, 2 runs (2 to 3 atoms): 457 to 496 s each on 16 vCPUs (AMD EPYC)."]}